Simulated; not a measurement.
{"formula": "RbMg2PuCl8", "space_group": "P-1", "property": "refractive index and optical absorption", "method": {"name": "r²SCAN+rVV10 by independent particles, moved to HSE06's gap, without excitons, local fields, phonons or spin–orbit coupling", "program": "dft", "known_error": "We have no test on magnets, and in our tests on 54 other crystals with direct gaps over 1.2 eV, it missed the refractive index measured below the gap by 3% on average."}, "notes": ["Spin–orbit coupling, which is left out, splits a partly filled f shell, and may change the gap and this spectrum markedly.", "The onsets share the error of HSE06's gap. We have no test on such magnets, and in our tests on four magnetic dioxides of actinides HSE06 missed the measured gap by 0.3 eV on average.", "Coordinates of k are in the reciprocal axes of the conventional cell.", "The remaining notes are on the crystal's structure and ground state.", "A partly filled 5f shell has several states in r²SCAN, and a calculation can end in one that is up to 0.1 eV per atom above the lowest, with another gap and another ranking of the magnetic orders.", "r²SCAN puts the filled 5f levels of plutonium too high and the empty ones too low, so the real gap may be much wider than r²SCAN's, as it was by 1.5 to 2 eV in our tests of three dioxides.", "With spin–orbit coupling a gap in r²SCAN+rVV10 is usually too narrow, so it needn't be nearer the real one than the gap without.", "r²SCAN+rVV10 can choose the wrong magnetic order, or give one to a crystal that really has none."], "caution": "Some of these results are doubtful; see the notes after them.", "structure": {"cell": {"a": 6.179, "b": 6.513, "c": 8.951, "alpha": 74.91, "beta": 78.84, "gamma": 79.49}, "sites": [["Rb", "1a", 0, 0, 0], ["Mg", "2i", 0.4715, 0.46, 0.2126], ["Pu", "1b", 0, 0, 0.5], ["Cl", "2i", 0.1487, 0.6812, 0.7442], ["Cl", "2i", 0.2386, 0.7681, 0.2947], ["Cl", "2i", 0.3215, 0.2442, 0.4683], ["Cl", "2i", 0.401, 0.2719, 0.0344]], "relaxed_in": "r²SCAN+rVV10", "starting_structure": "a calculated one from the Alexandria database"}, "values": {"refractive_index_at_long_wavelengths": 1.62, "electronic_permittivity": 2.63, "refractive_index_at_589_nm": 1.64, "refractive_index_at_589_nm_by_polarisation": {"at 31° from a": 1.63, "at 43° from c": 1.64, "at 4° from b": 1.65}, "birefringence_at_long_wavelengths": 0.016, "birefringence_at_589_nm": 0.017, "abbe_number": 56, "onset_of_direct_absorption_at_1_per_μm_eV": 5.72, "onset_above_band_gap_eV": 2.08, "onset_of_direct_absorption_at_10_per_μm_eV": 6.14, "direct_absorption_at_589_nm_per_μm": 0, "efficiency_of_an_ideal_solar_cell_0.5_μm_thick_by_direct_absorption_percent": 0.1}, "ground_state": {"method": "r²SCAN+rVV10", "program": "dft", "energy_above_hull_meV_per_atom": 105, "magnetic_order": "ferromagnetic", "kind_of_order_is_decided_in_this_method": false}, "notes_on_the_results": {"notes": ["Every transition is moved up by 2.67 eV, which makes the least direct gap 3.66 eV, as in HSE06. That is also its band gap, to within 0.02 eV.", "The transition across r²SCAN+rVV10's least direct gap, at the zone-boundary point k = (0.5, 0.5, 0.5), is forbidden or nearly so: its Kane energy 2|p|²/m is under 0.01 eV. No transition at that point up to 3.0 eV higher has a mean Kane energy of 1 eV.", "Direct absorption that is under 1 per μm, but can still matter in a thick piece, begins at the least direct gap of 3.66 eV.", "Some polarisation reaches 1 per μm at 3.74 eV, but from 3.81 to 5.69 eV none does, and only at 5.84 eV do they all. The first polarisation lies at 5° from a and the last at 30° from c, 87° apart. In between, the strongest absorption falls back to 0.00 per μm, at 4.93 eV.", "Up to 11 eV, the mean ε₂, smoothed by 0.1 eV, has a peak of 0.78 at 7.2 eV.", "The shift exceeds the gap that it corrects, so the strength of the absorption near the edge is uncertain. Where that absorption is strong, the index is uncertain too, even at long wavelengths. In a magnet one shift for all transitions is crude, and those within an ion's own shell, which colour many such crystals, are missing. With Pu, spin–orbit coupling could lower the edge by anything from almost nothing to about 1.2 eV, and no value from this spectrum is corrected for that. If p, d or f levels of Pu form a band edge, spin–orbit coupling mixes them, which can brighten a weak or forbidden transition, though not one that parity forbids, and can shrink the spread between polarisations. r²SCAN+rVV10 misplaces the f levels of Pu, so the transitions from or to them are unreliable.", "A weaker band lies below the main absorption, and the onset at 1 per μm may be either's.", "The remaining notes are on the crystal's structure and ground state.", "The ground state's moments on plutonium are the spins alone, without the orbital moments that spin–orbit coupling brings. The real moments on plutonium, and their order, may be quite different, or they may vanish.", "The magnetic order is undecided, since the lowest states are too close to rank with confidence."]}, "run_times": {"this_property": ["HSE06 single point with band energies, 2 runs (12 atoms, 24 k-points, bands at 4 k-points, spin-polarised): 5.5 to 8.2 min each on 16 vCPUs (Intel Xeon).", "PBEsol+U single point, 2 runs (12 atoms, 12 k-points, spin-polarised): 11 to 29 s each on 4 vCPUs (Intel Xeon).", "PBEsol+U search for the lowest filling of the orbitals (12 atoms, 12 k-points, spin-polarised, light settings): 60 s on 4 vCPUs (Intel Xeon).", "r²SCAN+rVV10 single point with independent-particle optics, 2 runs (12 atoms, 144 k-points, spin-polarised): 3.1 min (1 k-point for the optics, 31 empty bands) and 41 min (73 empty bands, k·p interpolation between the k-points) on 16 vCPUs (Intel Xeon).", "Together these used 16 vCPU-hours."]}}